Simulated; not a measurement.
{"formula": "ZrHTeCl", "space_group": "R3m", "property": "refractive index and optical absorption", "method": {"name": "r²SCAN+rVV10 by independent particles, moved to HSE06's gap, without excitons, local fields, phonons or spin–orbit coupling", "program": "dft", "known_error": "In our tests on 54 crystals with direct gaps over 1.2 eV, it missed the refractive index measured below the gap by 3% on average, while Abbe numbers were about a quarter too high, and absorption near the edge was often only half the measured."}, "notes": ["Local fields would lower the index and the absorption most for light polarised perpendicular to its layers. In our tests on four layered semiconductors, that index less the one within the layers was 0.2 to 0.6 too high, so a large birefringence may be half the real one, and a small one many times too small or of the wrong sign. If p, d or f levels of Te form a band edge, spin–orbit coupling mixes them, which can brighten a weak or forbidden transition, though not one that parity forbids.", "The onsets share the error of HSE06's gap. In our tests on 150 semiconductors to which it gave 1 to 4 eV, HSE06 missed the measured gap by 0.3 eV on average, and was up to about 1 eV too narrow in ionic ones.", "Coordinates of k are in the reciprocal axes of the conventional cell.", "The remaining notes are on the crystal's structure and ground state.", "The gap in r²SCAN+rVV10 is typically 20 to 30% too narrow, by our tests.", "With spin–orbit coupling a gap in r²SCAN+rVV10 is usually too narrow, so it needn't be nearer the real one than the gap without."], "caution": "Some of these results are doubtful; see the notes after them.", "values": {"refractive_index_at_long_wavelengths": 2.92, "electronic_permittivity": 8.53, "refractive_index_at_589_nm": 3.42, "refractive_index_at_589_nm_by_polarisation": {"across c": 3.66, "along c": 2.87}, "birefringence_at_long_wavelengths": 0.409, "birefringence_at_589_nm": 0.784, "abbe_number": null, "onset_of_direct_absorption_at_1_per_μm_eV": 2.49, "onset_above_band_gap_eV": 0.33, "onset_of_direct_absorption_at_10_per_μm_eV": 2.56, "direct_absorption_at_589_nm_per_μm": 0, "efficiency_of_an_ideal_solar_cell_0.5_μm_thick_by_direct_absorption_percent": 10.7}, "structure": {"cell": {"a": 3.63, "c": 21.138}, "sites": [["Zr", "3a", 0, 0, 0], ["H", "3a", 0, 0, 0.3344], ["Te", "3a", 0, 0, 0.7609], ["Cl", "3a", 0, 0, 0.5857]], "relaxed_in": "r²SCAN+rVV10", "starting_structure": "a calculated one from the Alexandria database"}, "ground_state": {"method": "r²SCAN+rVV10", "program": "dft", "energy_above_hull_meV_per_atom": 0, "magnetic_order": "none"}, "notes_on_the_results": {"notes": ["Every transition is moved up by 0.41 eV, which makes the least direct gap 2.48 eV, as in HSE06. The band gap in HSE06 is 2.16 eV, and without phonons nothing is absorbed between the two.", "The transition across r²SCAN+rVV10's least direct gap, at a point near k = (0, 0.2, 0.22), is weak: its Kane energy 2|p|²/m is 0.27 eV, as a mean over polarisations (0.41 across c and 0.00 along c). The first transition at that point whose mean Kane energy is 1 eV or more lies 0.30 eV higher. But absorption is strong just above that gap, so the transition across the least direct gap doesn't describe the edge.", "The polarisations' onsets lie close together: their spread, from where one reaches 1 per μm to where all do, is 0.05 eV.", "Up to 9 eV, the mean ε₂, smoothed by 0.1 eV, has peaks of 12 at 2.8 eV, 11 at 3.9 eV, 11 at 5.2 eV and 6.8 at 8.2 eV.", "The mean index rises by 1.2471 from 656 to 486 nm, for an Abbe number of 1.9, which doesn't count, since the crystal absorbs at or near those wavelengths.", "Sunlight (AM1.5G) offers 11.3 mA/cm² above the band gap of 2.16 eV, of which a film 500 nm thick on a mirror, with no reflection at its front, absorbs 6.3 by direct transitions. With only the radiative loss of a perfect absorber with that gap, a film's efficiency would be 10.7%. With so indirect a gap a real film also absorbs with a phonon's help, as silicon does, and could be far more efficient.", "Spin–orbit coupling, which is left out, narrows the least direct gap by 0.14 eV, and may move the onsets by as much."]}, "run_times": {"this_property": ["HSE06 single point with band energies (4 atoms, 196 k-points, bands at 4 k-points): 17 s on 16 vCPUs (AMD EPYC).", "r²SCAN+rVV10 single point with independent-particle optics (4 atoms, 242 k-points, 121-point k-mesh for the optics, 40 bands, k·p interpolation between the k-points): 15 s on 4 vCPUs (AMD EPYC).", "r²SCAN+rVV10 single point with independent-particle optics (4 atoms, 242 k-points, 1 k-point for the optics, 13 empty bands): 10 s on 4 vCPUs (AMD EPYC).", "Together these used 6.2 vCPU-minutes."]}}